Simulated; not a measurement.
{"property": "core-level binding energies and their shifts (XPS)", "surface": "hydroxylated hexagonal La₂O₃(0001), with 10.0 OH per nm²", "species": "What this step leaves on the surface.", "step": "Co-reactant's ligand exchange, on hydroxylated hexagonal La₂O₃(0001), with 10.0 OH per nm²: first Hf(NEtMe)₄ binds at O–H and loses NEtMe as HNEtMe; and in this step H₂O replaces the grafted group's NEtMe with OH, releasing HNEtMe", "equation": "O–Hf(NEtMe)₃* + H₂O → O–Hf(NEtMe)₂(OH)* + HNEtMe", "notation": "A star marks what is bound to the surface. The atoms before a grafted atom count the surface's hydrogens that its ligands have taken, and it may be bonded to more. NEtMe is ethylmethylamido.", "molecules": ["Hf(NEtMe)₄, tetrakis(ethylmethylamido)hafnium (TEMAH)", "H₂O, water", "HNEtMe, ethylmethylamine"], "structure_from": "r²SCAN+rVV10 in our DFT code relaxed it, after a search with a learned potential. Nothing here shows that the step occurs, and the product may have lower forms.", "series": ["Core levels after a step on several surfaces: first Hf(NEtMe)₄ binds at X–H and loses NEtMe as HNEtMe; and in this step H₂O replaces the grafted group's NEtMe with OH, releasing HNEtMe, changing the surface", "Core levels after a step on hydroxylated hexagonal La₂O₃(0001), with 10.0 OH per nm²: first M(NEtMe)₄ binds at O–H and loses NEtMe as HNEtMe; and in this step H₂O replaces the grafted group's NEtMe with OH, releasing HNEtMe, changing the central atom M", "Core levels after a step on hydroxylated hexagonal La₂O₃(0001), with 10.0 OH per nm²: first HfL₄ binds at O–H and loses L as HL; and in this step H₂O replaces the grafted group's L with OH, releasing HL, changing the ligand L"], "slab": "The slab was cut from the bulk crystal, with 2 layers of five planes, of which the lowest is held. Water was split on it, at places that were sought with the learned potential PET-MAD and ranked in r²SCAN+rVV10. Its top layer is an oxyhydroxide, with one OH in twelve buried. Its back is bare and relaxed. Here its cell has 61 O, 36 La, 28 H, Hf, 6 C and 2 N in all, on 1.20 nm², which makes 0.83 of the added species per nm². The ending has many forms. This is the lowest that a search found in this cell, and an adsorbate may bring about a lower one. The clean face is metastable, as a rearranged form of a slab of 108 atoms lies about 0.2 eV lower in r²SCAN+rVV10.", "definition": "A binding energy is the energy that takes one electron out of that atom's core shell, with the other electrons relaxed and the nuclei held, as in the main line of an X-ray photoelectron spectrum (XPS). It counts from the clean face's vacuum level, with the substrate's own lines held where they are on the clean face, as spectra are aligned in practice. A measured spectrum counts from the sample's Fermi level, and so lies several eV lower, so it's the distances between the lines here, the substrate's included, that compare with one. A shift is this line less the other, so that a positive one is a higher binding energy. Its initial-state part is the change in the depth of the shell's Kohn–Sham level without a hole, and its final-state part is the rest, which is negative where the hole is better screened. Satellites, multiplets and vibrations are left out.", "method": "Plane-wave PAW DFT in VASP 6.6.1, in r²SCAN, HSE06 and PBEsol, all on that one structure, with a cutoff of 450 eV, real-space projectors, Gaussian smearing of 0.05 eV, the Γ point, and the Coulomb kernel cut off across the vacuum. The PAW files are O, La, H, Hf_sv_GW, C and N_GW. Each energy is the difference of two self-consistent total energies, with and without the hole (ΔSCF). The hole is spherical and has no spin, and the rest of the core is frozen. The runs have no spin. The electron leaves the slab. Our own classical correction turns the thin slab, with a hole in every cell, into a thick solid with one hole. It treats the hole as a charge in a layered dielectric (after Komsa and Pasquarello, Phys. Rev. Lett. 110, 095505, 2013), whose permittivity is the slab's own answer to a field in r²SCAN. With a hole the bands' fillings are held, with few or no empty bands, so VASP's warnings of too few bands and of their order are expected. The energy is minimised until a step gains under 3 meV, or for at most 16 steps (twice, if those still gain over 30), in PBEsol from the ground state's orbitals, and then in each other functional from the last one's. That aims at the state which grows out of the ground state, though where the hole pulls an empty level down, electrons can drift into it. Charges are Bader's, from critic2, and count the hole's own. They're only a rough guide to a shift, since a hole makes its atom's basin swell, and the border between two atoms of one element moves easily. So a species' gain of Bader electrons overstates what the hole draws from the slab, most of all where its atom is bonded to the surface. A bond here is a distance within about 0.4 Å of the sum of two covalent radii.", "scale": "The calculation gives only differences, so each functional is made to match one measured line of each element, which no shift depends on: Hf 4f7/2 at 14.2 eV from the Fermi level in hafnium (as given by the X-Ray Data Booklet), with HSE06 made to match r²SCAN on HfCl4 gas instead; O 1s at 539.9 eV in H2O gas (as given by Ozaki et al., 2016); N 1s at 405.52 eV in NH3 gas (as given by Jana and Herbert, 2023); C 1s at 290.84 eV in CH4 gas (as given by Wang and Chong, 2025). ", "known_errors": "Our lab check was on OH, water and small molecules on oxides, half of them on TiO₂. r²SCAN missed 14 measured shifts between two lines of one element in one sample by 0.30 eV on average, or 11% of their mean size (HSE06 by 0.31 eV and PBEsol by 0.29 eV), and by 1.1 at most, and had the right sign in 14 of the 14 of 0.2 eV or more. It missed 4 distances between lines of unlike elements by 0.34 eV on average, or 0.16% (HSE06 by 0.26 eV and PBEsol by 0.53 eV), and by 0.5 at most. That met our own marks. It had no case like this one, with such a species on this sort of substrate, so these values' errors may be larger. A transition metal's own line in a compound is less sure: r²SCAN missed 6 measured shifts of Ti, Cr, Fe and Co between gases by 0.45 eV on average, or 18% (HSE06 by 0.30 eV). The scale of Hf is set in a metallic crystal, and carries over to other materials less well. On such scales r²SCAN's binding energies of gases were off from measurements by -0.1 to +0.1 eV for Sn, -1.2 to -0.3 eV for Ti, -1.1 to -0.3 eV for Cr, +0.3 to +0.4 eV for Fe and +0.2 to +0.9 eV for Co (at most 0.3%), and no other element was tested. A distance between such a line and another element's has that error too, and shifts between like compounds should be surer. On the molecules by which we chose the PAW files, r²SCAN's shifts differed on average from those of all-electron PySCF, whose whole core relaxes, by 0.04 eV for Hf (2%; 3 molecules; 0.25 eV in the final-state part alone), 0.03 eV for O (2%; 8 molecules; 0.05 eV in the final-state part alone), 0.04 eV for N (1%; 8 molecules; 0.02 eV in the final-state part alone) and 0.05 eV for C (1%; 10 molecules; 0.03 eV in the final-state part alone). In tests on a few insulators and semiconductors, a line moved by 0.03 eV on average and 0.16 at most with the holes twice as far apart, at the same coverage (21 holes, in PBEsol); by 0.03 eV on average and 0.10 at most with a thicker slab (9 holes, in PBEsol); by 0.01 eV on average and 0.08 at most with a finer k-mesh (15 holes, in PBEsol); by 0.03 eV on average and 0.13 at most with a cutoff of 600 eV and exact projectors (9 holes, in r²SCAN). Between our thin slabs of one compound, the distance of the substrate's own lines from each other varies by up to about 0.4 eV (0.7 in SrTiO₃). No shift of a surface species from a free molecule was checked against measurements, and such a one also has the error of the face's vacuum level. The lines are for this coverage, and include the field of the species in the other cells. In three PBEsol tests outside metals, a quarter of the coverage moved a line by 0.14 to 0.37 eV, or 14 to 27% of the species' change to the vacuum level. A line also depends on its structure: bonds 0.02 Å shorter moved one molecule's Hf 4f by 0.22 eV.", "not_calculated": "La's line, which charge transfer splits in two.", "substrate": {"about": "Its own lines are of a hole on one atom near the clean slab's middle, which is only 6 Å under its outermost atoms, moved by their initial-state shifts to the mean of that element's atoms there.", "doubt": "The energy of the hole in O was slow to settle, so such a line, and the shifts from it, are less sure.", "binding_energy_eV": {"O 1s": {"r²SCAN": 532.08, "HSE06": 532.0, "PBEsol": 532.34}}, "standard_deviation_of_those_atoms'_levels_in_r²SCAN_eV": {"O": 0.11}, "electronic_permittivity_in_the_slab's_middle_in_r²SCAN": 4.2, "change_of_the_vacuum_level_from_the_clean_face's_in_r²SCAN_eV": 0.62}, "lines": [{"line": "Hf 4f7/2", "atom": "Hf1", "which_is": "Hf in C6H17HfN2O, bonded to 2 N and O, and to 3 O of the surface", "atoms_like_it_with_itself": 1, "bond_lengths_ang": {"N": [2.06, 2.15], "O": [2.08], "surface O": [1.99, 2.13, 2.63]}, "height_over_the_clean_face's_outermost_heavy_atom_ang": 1.2, "doubt": "Its energy was slow to settle, as La₂O₃'s is without a hole too, and so is a little less sure.", "binding_energy_eV": {"r²SCAN": 19.05, "HSE06": 19.06, "PBEsol": 18.73}, "shifts": [{"from": "free Hf(NEtMe)4's Hf bonded to 4 N", "eV": {"r²SCAN": -1.08, "HSE06": -1.06, "PBEsol": -1.13}, "initial-state_part_in_r²SCAN_eV": -0.42, "final-state_part_in_r²SCAN_eV": -0.66}], "in_r²SCAN": {"bader_charge_without_and_with_the_hole_e": [2.52, 2.6], "species'_gain_of_bader_electrons_with_the_hole": 0.37, "correction_for_the_hole's_images_already_included_eV": 3.4}}, {"line": "O 1s", "atom": "O2", "which_is": "O in C6H17HfN2O, bonded to H and Hf, and to La of the surface", "atoms_like_it_with_itself": 1, "bond_lengths_ang": {"H": [0.96], "Hf": [2.08], "surface La": [2.94]}, "hydrogen_bonds": ["accepted from O, 2.02 Å from the H"], "height_over_the_clean_face's_outermost_heavy_atom_ang": 1.3, "doubt": "Its energy was slow to settle, as La₂O₃'s is without a hole too, and so is a little less sure.", "binding_energy_eV": {"r²SCAN": 534.89, "HSE06": 534.86, "PBEsol": 534.88}, "shifts": [{"from": "the substrate's own line", "eV": {"r²SCAN": 2.81, "HSE06": 2.85, "PBEsol": 2.54}, "initial-state_part_in_r²SCAN_eV": 1.3, "final-state_part_in_r²SCAN_eV": 1.51}, {"from": "free H2O's O bonded to 2 H", "eV": {"r²SCAN": -5.01, "HSE06": -5.04, "PBEsol": -5.02}, "initial-state_part_in_r²SCAN_eV": -1.82, "final-state_part_in_r²SCAN_eV": -3.19}], "in_r²SCAN": {"bader_charge_without_and_with_the_hole_e": [-1.31, -0.79], "species'_gain_of_bader_electrons_with_the_hole": 0.17, "correction_for_the_hole's_images_already_included_eV": 3.37}}, {"line": "N 1s", "atom": "N3", "which_is": "N in C6H17HfN2O, bonded to 2 C and Hf", "atoms_like_it_with_itself": 2, "bond_lengths_ang": {"C": [1.44, 1.45], "Hf": [2.15]}, "hydrogen_bonds": ["accepted from O, 2.13 Å from the H"], "height_over_the_clean_face's_outermost_heavy_atom_ang": 2.5, "doubt": "Its energy was slow to settle, as La₂O₃'s is without a hole too, and so is a little less sure.", "binding_energy_eV": {"r²SCAN": 400.96, "HSE06": 400.99, "PBEsol": 401.1}, "shifts": [{"from": "free Hf(NEtMe)4's N bonded to 2 C and Hf", "eV": {"r²SCAN": -1.79, "HSE06": -1.83, "PBEsol": -1.84}, "initial-state_part_in_r²SCAN_eV": -1.12, "final-state_part_in_r²SCAN_eV": -0.67}], "in_r²SCAN": {"bader_charge_without_and_with_the_hole_e": [-1.3, -1.21], "species'_gain_of_bader_electrons_with_the_hole": 0.19, "range_of_the_like_atoms'_initial-state_shifts_from_this_one_eV": [0.0, 0.28], "correction_for_the_hole's_images_already_included_eV": 3.52}}, {"line": "C 1s", "atom": "C4", "which_is": "C in C6H17HfN2O, bonded to 3 H and N", "atoms_like_it_with_itself": 2, "bond_lengths_ang": {"H": [1.09, 1.1, 1.11], "N": [1.44]}, "height_over_the_clean_face's_outermost_heavy_atom_ang": 2.5, "doubt": "Its energy was slow to settle, as La₂O₃'s is without a hole too, and so is a little less sure.", "binding_energy_eV": {"r²SCAN": 289.28, "HSE06": 289.33, "PBEsol": 289.21}, "shifts": [{"from": "free Hf(NEtMe)4's C bonded to 3 H and N (the mean of 4 such atoms, at 290.79 eV in r²SCAN, which lie from 290.73 to 290.92)", "eV": {"r²SCAN": -1.5, "HSE06": -1.48, "PBEsol": -1.55}, "initial-state_part_in_r²SCAN_eV": -0.72, "final-state_part_in_r²SCAN_eV": -0.78}], "in_r²SCAN": {"bader_charge_without_and_with_the_hole_e": [0.41, -0.73], "species'_gain_of_bader_electrons_with_the_hole": 0.13, "range_of_the_like_atoms'_initial-state_shifts_from_this_one_eV": [0.0, 0.1], "correction_for_the_hole's_images_already_included_eV": 3.52}}, {"line": "C 1s", "atom": "C5", "which_is": "C in C6H17HfN2O, bonded to 2 H, N and C", "atoms_like_it_with_itself": 2, "bond_lengths_ang": {"H": [1.1, 1.11], "N": [1.45], "C": [1.53]}, "height_over_the_clean_face's_outermost_heavy_atom_ang": 3.6, "doubt": "Its energy was slow to settle, as La₂O₃'s is without a hole too, and so is a little less sure.", "binding_energy_eV": {"r²SCAN": 289.36, "HSE06": 289.4, "PBEsol": 289.35}, "shifts": [{"from": "free Hf(NEtMe)4's C bonded to 2 H, N and C", "eV": {"r²SCAN": -1.46, "HSE06": -1.46, "PBEsol": -1.48}, "initial-state_part_in_r²SCAN_eV": -0.71, "final-state_part_in_r²SCAN_eV": -0.75}], "in_r²SCAN": {"bader_charge_without_and_with_the_hole_e": [0.43, -0.72], "species'_gain_of_bader_electrons_with_the_hole": 0.13, "correction_for_the_hole's_images_already_included_eV": 3.68}}, {"line": "C 1s", "atom": "C6", "which_is": "C in C6H17HfN2O, bonded to 3 H and C", "atoms_like_it_with_itself": 2, "bond_lengths_ang": {"H": [1.09, 1.09, 1.09], "C": [1.53]}, "height_over_the_clean_face's_outermost_heavy_atom_ang": 5.0, "doubt": "Its energy was slow to settle, as La₂O₃'s is without a hole too, and so is a little less sure.", "binding_energy_eV": {"r²SCAN": 288.72, "HSE06": 288.76, "PBEsol": 288.68}, "shifts": [{"from": "free Hf(NEtMe)4's C bonded to 3 H and C", "eV": {"r²SCAN": -1.38, "HSE06": -1.36, "PBEsol": -1.42}, "initial-state_part_in_r²SCAN_eV": -0.74, "final-state_part_in_r²SCAN_eV": -0.64}], "in_r²SCAN": {"bader_charge_without_and_with_the_hole_e": [0.02, -1.07], "species'_gain_of_bader_electrons_with_the_hole": 0.13, "range_of_the_like_atoms'_initial-state_shifts_from_this_one_eV": [0.0, 0.28], "correction_for_the_hole's_images_already_included_eV": 3.85}}, {"line": "O 1s", "atom": "O7", "which_is": "surface O bonded to H and 3 La, and to Hf of the species", "atoms_like_it_with_itself": 1, "bond_lengths_ang": {"H": [0.97], "La": [2.65, 2.72, 2.74], "species Hf": [2.63]}, "hydrogen_bonds": ["donated to N, 2.13 Å from the H"], "height_over_the_clean_face's_outermost_heavy_atom_ang": -0.2, "doubt": "Its energy was slow to settle, as La₂O₃'s is without a hole too, and so is a little less sure.", "binding_energy_eV": {"r²SCAN": 533.93, "HSE06": 533.88, "PBEsol": 533.91}, "shifts": [{"from": "the substrate's own line", "eV": {"r²SCAN": 1.85, "HSE06": 1.87, "PBEsol": 1.57}, "initial-state_part_in_r²SCAN_eV": 0.84, "final-state_part_in_r²SCAN_eV": 1.01}], "in_r²SCAN": {"bader_charge_without_and_with_the_hole_e": [-1.39, -0.88], "correction_for_the_hole's_images_already_included_eV": 3.24}}, {"line": "O 1s", "atom": "O8", "which_is": "surface O bonded to H and 2 La, and to Hf of the species", "atoms_like_it_with_itself": 1, "bond_lengths_ang": {"H": [0.96], "La": [2.63, 2.68], "species Hf": [2.13]}, "height_over_the_clean_face's_outermost_heavy_atom_ang": 0.2, "doubt": "Its energy was slow to settle, as La₂O₃'s is without a hole too, and so is a little less sure.", "binding_energy_eV": {"r²SCAN": 535.11, "HSE06": 535.07, "PBEsol": 535.06}, "shifts": [{"from": "the substrate's own line", "eV": {"r²SCAN": 3.03, "HSE06": 3.07, "PBEsol": 2.72}, "initial-state_part_in_r²SCAN_eV": 1.69, "final-state_part_in_r²SCAN_eV": 1.34}], "in_r²SCAN": {"bader_charge_without_and_with_the_hole_e": [-1.34, -0.85], "correction_for_the_hole's_images_already_included_eV": 3.24}}, {"line": "O 1s", "atom": "O9", "which_is": "surface O bonded to 3 La, and to Hf of the species", "atoms_like_it_with_itself": 1, "bond_lengths_ang": {"La": [2.36, 2.44, 3.08], "species Hf": [1.99]}, "height_over_the_clean_face's_outermost_heavy_atom_ang": -0.3, "doubt": "Its energy was slow to settle, as La₂O₃'s is without a hole too, and so is a little less sure.", "binding_energy_eV": {"r²SCAN": 532.47, "HSE06": 532.4, "PBEsol": 532.64}, "shifts": [{"from": "the substrate's own line", "eV": {"r²SCAN": 0.39, "HSE06": 0.4, "PBEsol": 0.3}, "initial-state_part_in_r²SCAN_eV": 0.07, "final-state_part_in_r²SCAN_eV": 0.32}], "in_r²SCAN": {"bader_charge_without_and_with_the_hole_e": [-1.31, -0.8], "correction_for_the_hole's_images_already_included_eV": 3.22}}], "agreement_of_the_functionals": {"shifts_whose_sign_they_agree_on": 10, "shifts_whose_sign_they_disagree_on": 0, "their_mean_span": "0.14 eV, or 7% of the shifts' mean size"}, "clean_face's_top_atoms'_binding_energies_in_r²SCAN_eV": ["O bonded to H and 2 La, 0.0 Å deep: 534.17", "O bonded to H and 3 La, 0.3 Å deep: 534.66", "O bonded to 4 La, 2.4 Å deep: 532.16", "O bonded to 6 La, 3.3 Å deep: 531.82", "O bonded to 5 La, 3.2 Å deep: 531.90"], "structure": {"about": "In Å, with z along the outward normal. The atoms with lines are numbered, and the rest of the species and the slab's nearest atoms follow.", "cell_ang": [[11.786, 0.0, 0.0], [-5.893, 10.207, 0.0], [0.0, 0.0, 28.0]], "atoms": ["Hf1 0.00 0.00 0.00", "O2 -1.73 -1.15 0.07", "N3 1.16 -1.29 1.28", "C4 2.55 -1.64 1.26", "C5 0.60 1.96 2.35", "C6 0.08 1.70 3.76", "O7 0.59 -2.09 -1.48", "O8 1.76 0.53 -1.08", "O9 -0.89 0.80 -1.59", "C 0.23 -3.44 2.18", "C 0.45 -1.94 2.37", "H 1.18 -3.98 2.11", "H -0.32 -3.63 1.25", "H -0.34 -3.87 3.01", "H -0.52 -1.45 2.50", "H 0.99 -1.78 3.32", "H 3.08 -1.05 0.51", "H 2.75 -2.70 1.02", "H 3.04 -1.45 2.24", "N -0.32 1.57 1.29", "C -1.49 2.41 1.23", "H 0.84 1.98 4.50", "H -0.15 0.65 3.89", "H -0.81 2.28 3.98", "H 1.53 1.40 2.21", "H 0.85 3.03 2.25", "H -1.23 3.49 1.14", "H -2.14 2.33 2.12", "H -2.11 2.14 0.37", "H -1.66 -1.97 0.57", "H 2.60 0.84 -0.75", "H 0.78 -2.31 -0.55", "H -3.22 -2.19 -0.80", "H -0.92 3.33 -1.15", "H 4.39 -2.58 -0.58", "La 0.59 1.84 -3.10", "H 4.68 -0.30 -1.07", "H -3.41 0.10 -1.09", "La -1.59 -1.16 -2.86", "La 2.59 -1.14 -2.94", "La 0.58 -4.54 -2.67", "H 2.35 3.21 -1.10", "H 2.75 -5.56 -0.49", "O 0.52 -0.52 -3.81", "O -0.90 3.58 -2.08", "O 4.45 -2.46 -1.53", "O -3.51 -2.59 -1.63", "H -1.36 -5.71 -0.44", "O -3.75 0.28 -1.97", "O 4.60 0.28 -1.84", "O 2.35 3.24 -2.06", "O 2.24 -3.29 -3.68", "O -1.69 1.33 -4.46", "O -1.19 -3.36 -3.61"]}, "run_times": ["the ground state of a slab in VASP, in PBEsol and then r²SCAN and then HSE06, with its answer to a field (134 atoms): 4,989 s on 16 vCPUs (AMD EPYC).", "a core hole of a slab in VASP, in PBEsol and then r²SCAN and then HSE06, 9 runs (134 atoms): 2,616 to 5,064 s each on 16 vCPUs (AMD EPYC, Intel Xeon)."]}